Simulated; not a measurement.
{"formula": "Hf2TeS6", "space_group": "C2/m", "property": "point defect", "of": {"defect": "Sb on Te's site"}, "method": {"name": "HSE06 supercell at one k-point, with the atoms held where r²SCAN+rVV10 left them after a search in PBEsol, and corrected for its size", "program": "VASP 6.6.1, with our DFT code for the band gap and the permittivities, and pydefect 0.10.1 for the correction"}, "notes": ["Charges from +1 to −1 were calculated, in a supercell of 54 atoms whose images lie 11.0 Å apart. There, at one mean-value k-point, away from Γ, VASP relaxed eight defect structures with PBEsol, and then, with r²SCAN+rVV10, the best at each charge that the defect held. A relaxation stops, often at its first step in the second functional, once it is predicted to gain under 4 meV more in the first or 8 meV in the second, and that gain is counted. One that runs out of steps may have up to 50 meV left. The size correction (after Kumagai and Oba) uses a static permittivity of 5 to 137 by axis.", "Only the nearest neighbours are listed, so longer bonds may be left out.", "The remaining notes are on the crystal's structure and ground state.", "The gap in r²SCAN+rVV10 is typically 20 to 30% too narrow, by our tests."], "caution": "Some of these results are doubtful; see the notes after them.", "structure": {"cell": {"a": 16.123, "b": 3.676, "c": 7.354, "beta": 102.36}, "sites": [["Hf", "4i", 0.3307, 0, 0.6625], ["Te", "2a", 0, 0, 0], ["S", "4i", 0.1673, 0, 0.0951], ["S", "4i", 0.1698, 0, 0.5785], ["S", "4i", 0.4932, 0, 0.7389]], "relaxed_in": "r²SCAN+rVV10", "starting_structure": "a calculated one from the Alexandria database"}, "values": {"host_band_gap_eV": 1.75, "stable_charges": null, "transition_levels": [{"charges": "+1/-1", "above_valence_band_eV": null, "below_conduction_band_eV": null}]}, "ground_state": {"method": "r²SCAN+rVV10", "program": "our DFT code", "energy_above_hull_meV_per_atom": 71, "magnetic_order": "none"}, "notes_on_the_results": {"notes": ["VASP then ran HSE06 on two of the defect's structures and on the perfect cell, with the atoms held. Those are the states that were stable in r²SCAN or might become so, and the hybrid hasn't tested any other charge. The valence-band top is the perfect cell's highest level, moved by r²SCAN's step from its k-point to the true top, and the gap of 1.8 eV is HSE06's by our DFT code. These values leave out spin–orbit coupling, which hardly changes the ground state's gap.", "As the Fermi level rises through the gap, the defect's charge seems to go from +1 to −1. (+1/−1) isn't settled: at a charge of 0, the search for a trapped hole found only one that has at most a quarter of its orbital on any one atom, and whose depth this method can't give. Such a carrier can still be a small polaron that one atom shares with its neighbours. By r²SCAN or r²SCAN+rVV10, with the self-interaction taken out, most that we examined had over two thirds of their orbital on seven atoms. Whatever that state's energy, the charges +1 and −1 cross 0.51 eV above the valence-band top and 1.25 eV below the conduction-band bottom, so the acceptor level is at least that deep. The charge of +1 may not be stable at all, since the state at a charge of 0 may lie lower.", "Counting from the valence-band top, the study from r²SCAN+rVV10's energies, in the same gap, has (+1/−1) unsettled at 0.42 eV. Not all of that study's levels are settled.", "At a charge of −1, it has 6 S at 2.66 to 2.69 Å, where Te had 6 S at 2.64 Å. At a charge of +1, it has 6 S at 2.53 to 2.56 Å, where Te had 6 S at 2.64 Å."], "on_the_method": {"known_error": "Twenty donors' levels were 0.13 eV from measured ones on average, but the eight deeper than 0.1 eV were 0.3 off and the worst 1.2."}}, "run_times": {"this_property": ["Our DFT code, r²SCAN single point, 2 runs (9 atoms): 9 s (36 k-points) and 13 s (200 k-points) on 4 vCPUs (AMD EPYC).", "Our DFT code, r²SCAN single point with band energies, 3 runs (9 atoms, 36 k-points): from 11 s (bands at 25 k-points) to 22 s (bands at 110 k-points) on 4 vCPUs (AMD EPYC), summing to 48 s.", "Our DFT code, HSE06 single point with band energies (9 atoms, 80 k-points, bands at 4 k-points): 97 s on 16 vCPUs (AMD EPYC).", "Our DFT code, r²SCAN single point with band energies (9 atoms, 96 k-points, bands at 4 k-points): 18 s on 4 vCPUs (Intel Xeon).", "Our DFT code, r²SCAN DFPT Γ-point phonons, permittivity and Born charges with their ground state (9 atoms, 80 k-points, further k-points of its own for the field's response): 38 s on 16 vCPUs (AMD EPYC).", "Our DFT code, r²SCAN DFPT Γ-point phonons with their ground state (9 atoms, 288 k-points): 74 s on 16 vCPUs (Intel Xeon).", "pydefect, finite-size charge corrections, 17 runs: 2 to 5 s each on 4 vCPUs, summing to 65 s.", "Its runs, timed or not, include those on the perfect crystal, and the semilocal search for the defect's structures."]}}